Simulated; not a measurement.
{"formula": "Al2O3", "space_group": "Pna2_1", "property": "band gap under pressure", "method": {"name": "r²SCAN, from cells of slightly less and more volume with the shape and atoms relaxed, at 0 K", "program": "dft", "known_error": "In our tests of r²SCAN on nine mostly stiff crystals without moments, the gap's dE/d ln V was on average 1.0 eV from the measured one and its dE/dP 7 meV per GPa, though a soft crystal's error per GPa can be many times that."}, "notes": ["The remaining notes are on the crystal's structure and ground state.", "A real form can lie above another if it is made at high pressure or temperature. DFT can also misrank two forms, as r²SCAN puts rutile above anatase, and hcp Co above bcc.", "The gap in r²SCAN is typically 20 to 30% too narrow, by our tests."], "structure": {"cell": {"a": 4.837, "b": 8.311, "c": 8.937}, "sites": [["Al", "4a", 0.1733, 0.0305, 0], ["Al", "4a", 0.1838, 0.66, 0.0098], ["Al", "4a", 0.1862, 0.346, 0.788], ["Al", "4a", 0.1771, 0.3476, 0.2007], ["O", "4a", 0.0206, 0.8243, 0.1288], ["O", "4a", 0.0214, 0.4881, 0.6353], ["O", "4a", 0.0186, 0.1685, 0.1411], ["O", "4a", 0.1566, 0.6686, 0.3742], ["O", "4a", 0.1568, 0.999, 0.4053], ["O", "4a", 0.1566, 0.3388, 0.3996]], "relaxed_in": "r²SCAN", "starting_structure": "a measured one from the Crystallography Open Database"}, "values": {"gap_slope_with_pressure_meV_per_GPa": 43.5, "gap_slope_with_log_volume_eV": -9.69, "least_direct_gap_slope_with_log_volume_eV": -9.69, "hydrostatic_bulk_modulus_GPa": 222}, "measured": ["Measured on Al2O3 (phase not stated): bulk modulus 252.5 GPa (isothermal).", "Measured on Al2O3 (corundum (α), R-3c): bulk modulus 254 GPa (300 K, ruby, 0.05 mol% Cr3+, to 9 GPa).", "Measured on Al2O3 (R-3c): bulk modulus 250 GPa (ceramic, hot-pressed, density 3.92 g/cm3, ultrasonic velocity)."], "ground_state": {"method": "r²SCAN", "program": "dft", "energy_above_hull_meV_per_atom": 24, "band_gap_eV": 5.99, "magnetic_order": "none"}, "notes_on_the_results": {"notes": ["With 2% less and more volume (steps of 0.02 in ln V), and the shape and atoms relaxed, the pressure changes by +4.62 and −4.27 GPa, which is a bulk modulus of 222 GPa. Each 1% of volume changes a by 0.29%, b by 0.35% and c by 0.37%.", "The r²SCAN gap changes by +195 meV when squeezed and by −192 meV when stretched, so dE/d ln V is −9.69 eV and dE/dP is 43.5 meV per GPa.", "The gap stays direct, so the least direct gap has nearly the same slope.", "The remaining notes are on the crystal's structure and ground state.", "The crystal lies 24 meV per atom above another structure of this formula, a measured one (COD 2300448) in space group R-3c."]}, "run_times": {"this_property": ["r²SCAN relaxation in a fixed cell, 6 runs (40 atoms, 108 k-points): from 32 s (3 steps) to 2.0 min (5 steps) on 16 vCPUs, summing to 6.2 min.", "r²SCAN single point with band energies, 3 runs (40 atoms, bands at 46 k-points): from 11 s (24 k-points) to 43 s (45 k-points) on 16 vCPUs, summing to 85 s.", "Together these used 2.0 vCPU-hours."]}}